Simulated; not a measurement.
{"material": "P4/nmm CuMnAs(110) on P6₃/mmc Ta₄AlC₃(0001)", "family": "joints between two conductors", "design": {"substrate": "Ta4AlC3", "film": "CuMnAs", "fit": 1}, "method": "One abrupt interface between two stoichiometric slabs in vacuum, at 0 K, with the film strained to the substrate. Indices are on the axes of each space group's standard setting. Each crystal was relaxed beforehand in r²SCAN+rVV10 in VASP. The learned potential PET-MAD ranked its faces and endings, and with D3 chose the arrangement, and but for magnetic metals and some other magnets set the film's thinning and inner displacements and each slab's far face, which DFT holds as they are. r²SCAN+rVV10 in our DFT code (PAW, 480 eV, dipole correction) relaxed up to 6 Å on each side of the interface, and the same atoms of each slab alone, for up to three pairs of endings. The values are those of the pair with the highest work of separation less the cost of its two cuts, which is the potential's less what the bare slabs gain in DFT.", "check_against_measurements": {"summary": "The works were compared with published values for 30 pairs. The 6 pairs of solid elements, whose values rest on estimated surface energies, were 0.27 J/m² off (root mean square), but the 24 of a metal on a carbide, nitride or boride, mostly measured as liquid drops and then raised by 28% (the median by which the solid metals' calculated surface energies exceed their liquids' measured surface tensions), were 1.3 J/m² too high on average, and their differences hardly beat predicting none (1.15 against 1.26 J/m²). The work functions of 41 faces, nearly all of elements, were 0.31 eV off, and 0.11 eV too low on average. Works between other compounds, and the distance, are unchecked. About a fifth of the library was added after this comparison: most of its magnets, ordered alloys and semimetals, every crystal of over 24 atoms, and those with Pr, Nd or a noble gas.", "properties": {"work of separation": {"bar": "missed, with an error in a change of 1.18 J/m², against a bar of 0.45 and 1.44 for predicting no change", "least_change_taken_as_resolved": "1.45 J/m²"}, "contact potential": {"bar": "missed, with an error in a change of 0.41 eV, against a bar of 0.30 and 0.82 for predicting no change", "least_change_taken_as_resolved": "0.45 eV"}}}, "warnings": ["r²SCAN often makes a magnetic metal's moments too large, as it may CuMnAs's.", "Nothing tests how far the two crystals would react in time, or whether this interface could be grown. Other faces, endings or oxygen contents can give very different values."], "substrate": {"formula": "Ta4AlC3", "space_group": "P6_3/mmc", "lattice_lengths_A": [3.118, 3.118, 24.13], "face": "(0001)", "cells_in_the_ending": 1, "outer_planes_before_relaxing": "Ta, C at 1.2 Å, Ta at 2.5 Å", "on_the_relaxed_bare_face": "each element's outermost atom lies at a depth of 0.0 Å for Ta, 1.2 Å for C and 9.8 Å for Al", "bare_work_function_eV": 4.92}, "film": {"formula": "CuMnAs", "space_group": "P4/nmm", "lattice_lengths_A": [3.777, 3.777, 6.269], "face": "(110)", "cells_in_the_ending": 1, "outer_planes_before_relaxing": "Cu₂, Mn₂As₂ at 1.3 Å, Cu₂ at 2.7 Å", "on_the_relaxed_bare_face": "each element's outermost atom lies at a depth of 0.0 Å for Cu, 0.9 Å for As and 1.1 Å for Mn", "space_group_note": "The group is that without the spins. The cell was relaxed in a magnetic order of lower symmetry.", "note": "The lattice lengths are the unstrained crystal's, and the bare levels the strained film's.", "bare_work_function_eV": 4.13}, "fit": "1 cell of CuMnAs(110) on 4 of Ta₄AlC₃(0001), with [1-10] along [1-100], in 33.7 Å² and 62 atoms; the film is strained by +1.1% and −0.5% in the plane and −0.3% along its normal", "values": {"work_of_separation_J_per_m2": 3.35, "shortest_distance_across_A": 2.61, "contact_potential_eV": -0.79}, "standard_errors": {"work_of_separation_J_per_m2": 0.07, "contact_potential_eV": 0.22}, "definitions": {"work_of_separation_J_per_m2": "The energy to part the interface into two relaxed slabs, with the film still strained.", "shortest_distance_across_A": "The shortest distance between an atom of the substrate and one of the film.", "contact_potential_eV": "The film's work function less the substrate's, on the bare faces that join.", "standard_errors": "Rough allowances for tied endings, a field in a slab, charge in r²SCAN's bands or a semimetal's gap on the k-mesh. They aren't statistical, and leave out the method's own error."}, "search": ["the learned potential PET-MAD, with D3's dispersion, relaxed 32 placings of 4 pairs of endings, and has a work of separation of 4.13 J/m² for this one", "Ta₄AlC₃ ends, before relaxing and in one cell of its face, in Ta, C at 1.2 Å, Ta at 2.5 Å", "CuMnAs ends, before relaxing and in one cell of its face, in Cu₂, Mn₂As₂ at 1.3 Å, Cu₂ at 2.7 Å", "the potential has no spin, and was given Ti in place of Mn", "in the search, magnetic CuMnAs kept its bulk's structure throughout"], "other_endings": ["in the same DFT with CuMnAs ending in Mn₂As₂, Cu₂ at 1.3 Å, Mn₂As₂ at 2.7 Å, which ranks 0.28 J/m² behind: contact potential −0.36 eV and work of separation 3.22 J/m², with a bare work function of 4.56 eV for CuMnAs and As–Ta nearest across (its joined cell's furthest atom, of Mn, moved 0.16 Å)", "in the same DFT with Ta₄AlC₃ ending in Al, Ta at 2.2 Å, which ranks 0.67 J/m² behind: contact potential −0.30 eV and work of separation 2.72 J/m², with a bare work function of 4.43 eV for Ta₄AlC₃ and Cu–Al nearest across (its joined cell's furthest atom, of Al, moved 0.32 Å)", "another pair of endings ties with the first, in this ranking or in the potential's alone, so its values could have come first"], "bonding": "shortest distance across 2.61 Å (Cu–Ta, the film's atom first); contacts within 1.17 times their covalent radii and 0.7 Å of both atoms' shortest: Cu–Ta 23.7 per nm² at 2.61–3.27 Å, Mn–Ta 17.8 per nm² at 2.93–3.60 Å, As–Ta 5.9 per nm² at 3.07 Å", "magnetism": ["bulk CuMnAs is antiferromagnetic, with 4.0 µB on Mn, which came lowest from 8 collinear starts in VASP's r²SCAN before it was relaxed, by 18 meV for each magnetic atom; longer and non-collinear orders weren't tried, and the real crystal's may differ", "in our DFT code's spheres, which differ from VASP's, its magnetic atoms nearest the interface have 3.8 µB on Mn, against 4.0 µB on Mn at the bare face; inside the slab they have 3.9 µB on Mn", "CuMnAs's cells are counted as magnetic ones, and its slab's moments needn't cancel", "with spins started as in the bulk, the joined cell has 1.1 µB, and its parts 0.0"], "moments_of_the_structures_atoms_bohr_magnetons": [0.15, 0.06, 0.0, 0.0, 0.0, 0.0, 0.01, -0.05, 0.13, 0.01, 0.01, 0.0, 0.0, -0.0, -0.0, 0.04, 0.15, 0.04, 0.01, 0.0, -0.01, 0.0, 0.0, -0.06, -0.1, 0.01, 0.01, -0.0, 0.01, -0.0, -0.01, 0.05, 4.09, -4.09, 0.03, -0.03, -0.0, 0.0, 3.89, -3.89, 0.01, -0.01, 0.0, -0.0, 3.9, -3.9, 0.01, -0.01, -0.0, 0.0, 3.91, -3.91, 0.01, -0.01, 0.0, -0.0, 3.82, -3.82, 0.03, -0.03, -0.0, 0.0], "structure": {"cell_A": [[0.0, 5.401, 0.0], [-6.237, 0.0, 0.0], [0.0, 0.0, 38.4]], "symbols": "Al Ta C Ta C Ta C Ta Al Ta C Ta C Ta C Ta Al Ta C Ta C Ta C Ta Al Ta C Ta C Ta C Ta Mn Mn As As Cu Cu Mn Mn As As Cu Cu Mn Mn As As Cu Cu Mn Mn As As Cu Cu Mn Mn As As Cu Cu", "substrate_atoms": 32, "positions_from_the_learned_potential_A": [[-1.56, 0.9, 7.45], [-3.12, 0.0, 9.64], [-3.12, 1.8, 10.83], [-1.56, 0.9, 12.12], [-3.12, 0.01, 13.43], [-3.15, 1.81, 14.78], [-1.58, 0.86, 16.0], [-3.05, 0.01, 17.47], [-3.12, 3.6, 7.45], [-4.68, 2.7, 9.64], [-4.68, 4.5, 10.83], [-3.12, 3.6, 12.12], [-4.68, 2.71, 13.43], [-4.64, 4.51, 14.78], [-3.2, 3.64, 16.1], [-4.75, 2.71, 17.47], [-4.68, 0.9, 7.45], [-0.0, 0.0, 9.64], [-0.0, 1.8, 10.83], [-4.68, 0.9, 12.12], [-0.01, 5.39, 13.43], [-6.21, 1.79, 14.74], [-4.6, 0.94, 16.1], [-6.17, 5.39, 17.07], [-6.24, 3.6, 7.45], [-1.56, 2.7, 9.64], [-1.56, 4.5, 10.83], [-0.0, 3.6, 12.12], [-1.55, 2.69, 13.43], [-1.59, 4.49, 14.74], [-6.22, 3.56, 16.0], [-1.63, 2.69, 17.07], [-4.9, 5.39, 30.95], [-2.9, 2.69, 30.95], [-2.43, 5.39, 30.95], [-5.37, 2.69, 30.95], [-0.78, 4.04, 29.62], [-0.78, 1.34, 29.62], [-4.9, 2.69, 28.29], [-2.9, 5.39, 28.29], [-2.43, 2.69, 28.29], [-5.37, 5.39, 28.29], [-0.78, 1.34, 26.96], [-0.78, 4.04, 26.96], [-4.9, 5.39, 25.63], [-2.9, 2.69, 25.63], [-2.43, 5.39, 25.63], [-5.37, 2.69, 25.63], [-0.78, 4.04, 24.3], [-0.78, 1.34, 24.3], [-4.9, 2.69, 22.97], [-2.9, 5.39, 22.97], [-2.43, 2.69, 22.97], [-5.37, 5.39, 22.97], [-0.78, 1.34, 21.64], [-0.78, 4.04, 21.64], [-4.9, 5.39, 20.31], [-2.9, 2.69, 20.31], [-2.43, 5.39, 20.31], [-5.37, 2.69, 20.31], [-0.78, 4.04, 18.97], [-0.78, 1.34, 18.97]], "relaxed_positions_A": [[-1.56, 0.9, 7.45], [-3.12, 0.0, 9.64], [-3.12, 1.8, 10.83], [-1.56, 0.9, 12.12], [-3.12, 0.01, 13.44], [-3.13, 1.8, 14.8], [-1.57, 0.89, 16.04], [-3.07, 0.01, 17.35], [-3.12, 3.6, 7.45], [-4.68, 2.7, 9.64], [-4.68, 4.5, 10.83], [-3.12, 3.6, 12.12], [-4.68, 2.71, 13.44], [-4.67, 4.5, 14.79], [-3.16, 3.62, 16.09], [-4.73, 2.71, 17.35], [-4.68, 0.9, 7.45], [-0.0, 0.0, 9.64], [-0.0, 1.8, 10.83], [-4.68, 0.9, 12.12], [-0.0, 5.4, 13.44], [-6.23, 1.82, 14.77], [-4.64, 0.92, 16.09], [-6.21, 5.4, 17.16], [-6.24, 3.6, 7.45], [-1.56, 2.7, 9.64], [-1.56, 4.5, 10.83], [-0.0, 3.6, 12.12], [-1.56, 2.7, 13.44], [-1.57, 4.52, 14.77], [-6.23, 3.59, 16.04], [-1.59, 2.7, 17.16], [-4.9, 5.4, 30.96], [-2.9, 2.7, 30.96], [-2.43, 5.4, 30.96], [-5.37, 2.7, 30.96], [-0.78, 4.05, 29.63], [-0.78, 1.35, 29.63], [-4.9, 2.7, 28.3], [-2.9, 5.4, 28.3], [-2.43, 2.7, 28.3], [-5.37, 5.4, 28.3], [-0.78, 1.35, 26.96], [-0.78, 4.05, 26.96], [-4.9, 5.4, 25.63], [-2.9, 2.7, 25.63], [-2.43, 5.4, 25.63], [-5.37, 2.7, 25.63], [-0.78, 4.05, 24.3], [-0.78, 1.35, 24.3], [-4.9, 2.7, 22.97], [-2.9, 5.4, 22.97], [-2.42, 2.7, 22.99], [-5.37, 5.4, 22.98], [-0.78, 1.35, 21.72], [-0.78, 4.05, 21.72], [-4.85, 5.38, 19.75], [-2.94, 2.68, 19.75], [-2.48, 5.4, 20.36], [-5.31, 2.7, 20.36], [-0.79, 4.05, 19.24], [-0.77, 1.35, 19.24]], "largest_force_eV_per_A": 0.018}, "run_times": ["structure search with the learned potential PET-MAD and D3 (62 atoms): 92 s on 16 vCPUs (Intel Xeon).", "r²SCAN+rVV10 relaxation of a slab in our DFT code (62 atoms): 2,207 s on 16 vCPUs (AMD EPYC).", "r²SCAN+rVV10 single point of a slab in our DFT code, 7 runs (30 to 62 atoms): 20 to 649 s each on 16 vCPUs (AMD EPYC, Intel Xeon).", "r²SCAN+rVV10 relaxation of a slab in our DFT code, 6 runs (30 to 62 atoms): 28 to 2,624 s each on 16 vCPUs (AMD EPYC)."]}